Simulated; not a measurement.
{"formula": "MgCuAu2", "space_group": "P4/mmm", "property": "relaxed structure and formation energy", "method": {"name": "r²SCAN", "program": "dft", "known_error": "On alloys and other crystals with few anions or none in our tests, it missed measured formation enthalpies by 0.05 eV per atom and volumes by 1.5% on average. Its competing phases and elements may have used any of our builds. Put on one zero, their energies agreed within 0.13 meV per atom in nine of ten, but about one magnetic run in fifty ended in another state."}, "notes": ["A learned potential took the relaxation's first steps, and DFT finished it. No distortion of lower symmetry was looked for, except any that an order of spins or orbitals brings, so the crystal may be unstable against one.", "The values with spin–orbit coupling rest on a further run, with no atom moved. All the others leave it out.", "The hull is built from a list of measured and predicted phases of these elements, in the same method. Most of those were relaxed by a learned potential and then loosely by DFT, which in a few left the potential's cell as it was.", "In our tests the cohesive energies of 22 transition metals missed by 0.4 eV per atom on average, and a compound carries its elements' errors in proportion.", "The states at the Fermi level are averaged over about 0.1 eV.", "The formation energy is relative to hcp Mg, fcc Cu and fcc Au."], "structure": {"cell": {"a": 3.253, "c": 6.009}, "sites": [["Mg", "1a", 0, 0, 0], ["Cu", "1b", 0, 0, 0.5], ["Au", "2h", 0.5, 0.5, 0.2622]], "relaxed_in": "r²SCAN", "before_relaxation": {"source": "a calculated one from the Alexandria database", "space_group": "P4/mmm", "cell": {"a": 3.285, "c": 6.104}, "sites": [["Mg", "1a", 0, 0, 0], ["Cu", "1b", 0, 0, 0.5], ["Au", "2h", 0.5, 0.5, 0.2607]]}}, "values": {"formation_energy_eV_per_atom": -0.333, "energy_above_hull_meV_per_atom": 25, "cohesive_energy_eV_per_atom": 3.45, "band_gap_eV": 0.0, "states_at_fermi_level_per_eV_per_atom": 0.26, "unenhanced_sommerfeld_coefficient_mJ_per_K2_per_mol_of_atoms": 0.61, "density_g_per_cm3": 12.59, "volume_Å3_per_atom": 15.89, "magnetic_order": "none", "formation_energy_with_spin_orbit_eV_per_atom": -0.341, "band_gap_with_spin_orbit_eV": 0.0, "states_at_fermi_level_with_spin_orbit_per_eV_per_atom": 0.26, "dimensions_of_bonding": 3, "is_polar": false, "nearest_neighbours_Å": {"Cu–Au": 2.71, "Mg–Au": 2.79}, "neighbours": {"Mg": "8 Au at 2.79 Å, 2 Cu at 3.00 Å and 4 Mg at 3.25 Å", "Cu": "8 Au at 2.71 Å and 2 Mg at 3.00 Å", "Au": "4 Cu at 2.71 Å, 4 Mg at 2.79 Å and 2 Au at 2.86 and 3.15 Å"}, "shortest_distances_of_other_pairs_Å": {"Cu–Cu": 3.25}, "lowest_mixture_of_other_formulas": [{"formula": "Mg2Au3", "space_group": "I4/mmm", "share_of_atoms": 0.417, "formation_energy_eV_per_atom": -0.533, "structure_is_from": "Alexandria"}, {"formula": "MgAu3", "space_group": "Cmcm", "share_of_atoms": 0.333, "formation_energy_eV_per_atom": -0.408, "structure_is_from": "the Materials Project"}, {"formula": "Cu", "share_of_atoms": 0.25}], "energy_above_that_mixture_meV_per_atom": 25}, "notes_on_the_results": {"notes": ["Another structure of this formula, one built by analogy with a form of CuAu₂Zn, in space group Fm-3m, lies 2 meV per atom below the crystal, which counts as a tie, and has nearly the same volume.", "No lower state came from starting with parallel spins."]}, "run_times": {"relaxation_and_ground_state": ["The learned potential PET-MAD, first guess at the structure, which DFT may not use (4 atoms): 8 s on 4 vCPUs (AMD EPYC).", "r²SCAN single point, 4 runs (4 atoms): from 5 s (150 k-points, spin-polarised) to 10 s (486 k-points, spin-polarised, light settings) on 4 vCPUs (Intel Xeon), summing to 27 s.", "r²SCAN relaxation (4 atoms, 576 k-points, 8 steps): 18 s on 4 vCPUs (Intel Xeon).", "r²SCAN relaxation (4 atoms, 3,200 k-points, 6 steps): 19 s on 16 vCPUs (Intel Xeon).", "r²SCAN single point with band energies (4 atoms, 720 k-points, bands at 306 k-points): 13 s on 4 vCPUs (Intel Xeon).", "r²SCAN single point with density of states (4 atoms, 2,250 k-points): 25 s on 4 vCPUs (Intel Xeon).", "r²SCAN+SOC single point with density of states (4 atoms, 2,250 k-points): 19 s on 16 vCPUs (Intel Xeon).", "Together these used 16 vCPU-minutes."]}}